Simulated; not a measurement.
{"formula": "YPt3", "space_group": "Pm-3m", "property": "relaxed structure and ground state", "method": {"name": "LDA", "program": "dft", "in_general": "The crystal is relaxed with density functional theory in a plane-wave PAW code, using LDA, the local density approximation, with spin. DFT starts from a learned potential's guess (PET-MAD or PET-OMat) where that lies near the starting structure, and from the starting structure too where the guess goes far. A few collinear magnetic orders are tried wherever a moment survives, and the relaxation keeps the starting symmetry unless such an order lowers it. All this is at 0 K, for perfectly ordered crystals, without zero-point energy, spin–orbit coupling, a Hubbard U or long-range dispersion forces.", "caveats": ["Its PAW files were made for PBE, and in tests two programs' LDA formation energies typically differed by 0.01 eV per atom, and by 0.02 in oxides."]}, "values": {"volume_Å3_per_atom": 16.39, "density_g_per_cm3": 17.07, "formation_energy_eV_per_atom": -1.024, "band_gap_eV": 0.0, "magnetic_order": "none"}, "structure": {"cell": {"a": 4.033}, "sites": [["Y", "1a", 0, 0, 0], ["Pt", "3c", 0, 0.5, 0.5]], "relaxed_in": "LDA", "starting_structure": "a measured one from the Crystallography Open Database", "before_relaxation": {"space_group": "Pm-3m", "cell": {"a": 4.069}, "sites": [["Y", "1a", 0, 0, 0], ["Pt", "3c", 0, 0.5, 0.5]]}}, "measured": ["Measured at an unlisted temperature: a = 4.069 Å (Erdmann and Keller, Journal of Solid State Chemistry 7, 40, 1973; COD 1537937). The relaxed volume is 2.6% smaller."], "notes_on_the_results": {"notes": ["Relaxed YPt₃: space group Pm-3m, 4 atoms in the primitive cell, 16.39 Å³ per atom, 17.07 g/cm³", "Neighbours: Y has 12 Pt at 2.85 Å [cuboctahedron]. Pt has 4 Y at 2.85 Å and 8 Pt at 2.85 Å [cuboctahedron].", "Formation energy: −1.024 eV per atom, from hcp Y (space group P6_3/mmc) and fcc Pt (space group Fm-3m).", "Magnetism: no moments. No lower state came from starting with parallel spins.", "Band gap (LDA): none, so it is a metal. The density of states at the Fermi level, averaged over about 0.1 eV, is 0.74 per eV per atom."]}, "run_times": {"this_calculation": ["LDA single point, 4 runs (4 atoms): from 4 s (128 k-points, spin-polarised) to 6 s (500 k-points, spin-polarised, light settings) on 4 vCPUs (AMD EPYC), summing to 20 s.", "LDA relaxation, 2 runs (4 atoms, 5 steps): 7 s (9×9×9 k-mesh) and 15 s (3,456 k-points) on 4 vCPUs (AMD EPYC).", "LDA single point with band energies (4 atoms, 686 k-points, bands at 140 k-points): 9 s on 4 vCPUs (AMD EPYC).", "Together these used 3.4 vCPU-minutes."]}}